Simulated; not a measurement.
{"formula": "La2Bi2O7", "space_group": "P2_1", "property": "effective masses", "method": {"name": "r²SCAN without spin–orbit coupling or phonons, as the bare bands' conductivity masses, averaged over each edge's carriers at 300 K", "program": "The DFT code and BoltzTraP2 26.3.1"}, "notes": ["A carrier's mass is the harmonic mean over directions.", "The distance to the next band is the least at one k-point, among the states within 0.1 eV of the edge.", "A density-of-states mass gives the effective density of states at 300 K, and can lie under the conductivity mass where a band isn't parabolic.", "Spin–orbit coupling on its heavy atoms can change the masses markedly.", "Coordinates of k are in the reciprocal axes of the conventional cell."], "caution": "Some of these results are doubtful; see the notes after them.", "values": {"electron_mass_mₑ": 1.8, "electron_masses_by_direction_mₑ": {"along a": 1.0, "along b": 1.8, "normal to the ab plane": 11}, "electron_density_of_states_mass_mₑ": 1.6, "effective_density_of_conduction_states_at_300_K_per_cm3": 5.2e+19, "conduction_bottom_at": "Γ", "distance_to_the_next_conduction_band_eV": 0.07, "hole_mass_mₑ": 14, "hole_masses_by_direction_mₑ": {"along b": 5.9, "at 20° from [10−1]": 38, "at 11° from [101]": 47}, "hole_density_of_states_mass_mₑ": 9.7, "effective_density_of_valence_states_at_300_K_per_cm3": 7.6e+20, "valence_top_at": "Γ", "distance_to_the_next_valence_band_eV": 0.2}, "structure": {"cell": {"a": 8.187, "b": 6.012, "c": 14.307, "beta": 101.31}, "sites": [["La", "2a", 0.1388, 0, 0.0655], ["La", "2a", 0.2666, 0.4457, 0.4363], ["La", "2a", 0.2747, 0.942, 0.6107], ["La", "2a", 0.3407, 0.4552, 0.8885], ["Bi", "2a", 0.0222, 0.4384, 0.6202], ["Bi", "2a", 0.0663, 0.9346, 0.8162], ["Bi", "2a", 0.4276, 0.4577, 0.1753], ["Bi", "2a", 0.4497, 0.9637, 0.344], ["O", "2a", -0.0118, 0.0496, 0.6799], ["O", "2a", 0.0672, 0.213, 0.9081], ["O", "2a", 0.0751, 0.6885, 0.5176], ["O", "2a", 0.1393, 0.7339, 0.9403], ["O", "2a", 0.1075, 0.6277, 0.7564], ["O", "2a", 0.1817, 0.3302, 0.1694], ["O", "2a", 0.2281, 0.0544, 0.4305], ["O", "2a", 0.3063, 0.3314, 0.6025], ["O", "2a", 0.3127, 0.0778, 0.8085], ["O", "2a", 0.3797, 0.7828, 0.13], ["O", "2a", 0.4154, 0.2758, 0.0492], ["O", "2a", 0.4278, 0.5491, 0.3165], ["O", "2a", 0.4546, 0.7053, 0.5422], ["O", "2a", 0.4444, 0.6759, 0.7569]], "relaxed_in": "r²SCAN", "starting_structure": "a calculated one from the Materials Project"}, "ground_state": {"method": "r²SCAN", "program": "dft", "energy_above_hull_meV_per_atom": 61, "magnetic_order": "none"}, "notes_on_the_results": {"notes": ["With spin–orbit coupling the valence top is at a point near k = (0, 0.21, 0.5), so the holes' masses may differ from these.", "The gap of these bands, 0.85 eV, is well under HSE06's with spin–orbit coupling, 1.46, so their edges may be other states than the real ones, or have other shapes.", "The remaining notes are on the crystal's structure and ground state.", "The crystal's relaxation moved far from the starting structure.", "The ground state's band edges weren't searched for again with spin–orbit coupling, so its gap with that may be too wide.", "At its size, the gap in r²SCAN is typically 20 to 40% too narrow, by our tests, and can be under half the real one."], "on_the_method": {"known_error": "We have no test on bands as narrow as its holes', whose masses depend strongly on the functional, and whose real carriers often hop as small polarons."}}, "run_times": {"this_property": ["r²SCAN single point with band energies, 5 runs (44 atoms, 36 k-points): from 47 s (bands at 28 k-points) to 6.0 min (bands at 320 k-points) on 16 vCPUs (AMD EPYC), summing to 19 min.", "BoltzTraP2, band interpolation and Boltzmann transport (44 atoms, 4 bands, 398 irreducible k-points): 3 s on 4 vCPUs (AMD EPYC).", "Together these used 5.0 vCPU-hours."]}}